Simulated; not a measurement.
{"formula": "Ag4CuF7", "space_group": "P-1", "property": "Bader charges", "method": {"name": "r²SCAN+U (U = 3 eV on Cu), with Bader's analysis of the density", "program": "our DFT code", "known_error": "In our tests on over 100 crystals, our DFT code's and VASP's mean charges of an element differed by 0.01 e in the median, and by about 0.3 e at most, in perchlorates, where our DFT code's match a calculation with all the electrons."}, "notes": ["Sites are numbered by element in the order of the structure's list, and are given only where an element's atoms differ by 0.05 e or more.", "A Bader charge is not an oxidation state: in a salt it's usually smaller, and in an alloy it also counts how the atoms share the space.", "Our own script averages the atoms' charges, and gives any maximum of the density on a bond between two like atoms of a non-metal or metalloid to those atoms.", "The remaining notes are on the crystal's structure and ground state.", "r²SCAN+U can choose the wrong magnetic order, or give one to a crystal that really has none.", "Where Cu is beyond divalent, the gap and the moments can be false: r²SCAN with a U gave both to LaCuO₃, whose films are paramagnetic metals (Wang et al., arXiv:2504.07369, 2025).", "With a U, an order of the d orbitals can distort a crystal far more than it really does."], "caution": "The crystal's structure or ground state is in some doubt; see the notes after the results.", "structure": {"cell": {"a": 6.683, "b": 6.794, "c": 8.65, "alpha": 67.6, "beta": 79.1, "gamma": 65.98}, "sites": [["Ag", "2i", 0.0051, 0.5419, 0.8271], ["Ag", "2i", 0.2303, 0.936, 0.6068], ["Ag", "2i", 0.278, 0.5248, 0.4184], ["Ag", "2i", 0.4416, 0.8795, 0.1699], ["Cu", "1a", 0, 0, 0], ["Cu", "1e", 0.5, 0.5, 0], ["F", "2i", 0.0454, 0.2841, 0.4711], ["F", "2i", 0.0484, 0.0561, 0.2263], ["F", "2i", 0.1872, 0.1474, 0.8624], ["F", "2i", 0.2425, 0.7027, 0.0828], ["F", "2i", 0.3662, 0.2835, 0.0798], ["F", "2i", 0.3778, 0.575, 0.7362], ["F", "2i", 0.4936, 0.8524, 0.434]], "relaxed_in": "r²SCAN+U (U = 3 eV on Cu)", "starting_structure": "a calculated one from the Alexandria database"}, "values": {"mean_charges_e": {"Ag": 0.9, "Cu": 1.42, "F": -0.71}, "charges_of_unlike_sites_e": {"Ag1": 0.79, "Ag2": 1.17, "Ag3": 0.78, "Ag4": 0.84}, "mean_basin_volumes_Å3": {"Ag": 17.4, "Cu": 8.9, "F": 12.4}}, "ground_state": {"method": "r²SCAN+U", "program": "our DFT code", "energy_above_hull_meV_per_atom": 22, "magnetic_order": "ferrimagnetic", "kind_of_order_is_decided_in_this_method": false}, "notes_on_the_results": {"notes": ["The remaining notes are on the crystal's structure and ground state.", "The crystal's relaxation began in space group C2/m with 12 atoms in the primitive cell, and didn't keep that symmetry.", "Against the structure on which the magnetic orders were first compared, the lowest one's relaxation strains the crystal by up to 2.3% and shifts atoms by up to 0.67 Å.", "The crystal has moments on Ag, which has no U, and in our tests on such compounds the gap in r²SCAN+U was typically a third of HSE06's."]}, "run_times": {"this_property": ["Our DFT code, r²SCAN+U single point with Bader charges (24 atoms, 378 k-points, spin-polarised): 6.2 min on 16 vCPUs (AMD EPYC)."]}}